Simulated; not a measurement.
{"formula": "MnInWO6", "space_group": "P4_2nm", "property": "orbital make-up of the electronic states", "method": {"name": "r²SCAN+U (U = 1.7 eV on Mn and 3 eV on W), with Löwdin's projections of the states", "program": "our DFT code", "known_error": "In our tests on eleven compounds of Cr to Ni, VASP's U, which acts on other orbitals than our DFT code's, gave the d states 1 to 9 points more of the valence edge, in one made the lowest empty state another band's, and moved the d states' centre up by up to 0.4 eV and the anion's p down by up to 0.6 in the five where those were compared, while another choice of orbitals often changes a share by 10 to 60% of itself."}, "notes": ["Our DFT code projects the states on free atoms' orbitals, made orthogonal by Löwdin's method, and our own script averages over energy, so counts and shares are approximate.", "A shell's centre is the mean energy of the middle 80% of its filled states, over all its element's atoms, and its marks are the means around their 10% and 90% points. Its count includes its share of the bonds, so a formally empty shell has one too.", "What a shell has below the lowest energy that is counted, as in the 2s bands of N, O and F, is left out, so its count can be short.", "Energies are from the valence-band top, and states are counted down to −12 eV, or −17 for In 5s. A shell may have gaps between its marks, so its centre is a mean and needn't be a level. Weight in a distant band can pull a mark far out, and the centre too.", "The U lowers the filled states of the shell that it acts on and raises the empty ones, so these figures depend on its size.", "The shares of the highest filled and the lowest empty state are means over any states that are degenerate with them. Those within 0.3 eV can differ, since a flatter band nearby can outweigh that state.", "The rest of the states lies in shells that aren't named, such as most elements' outer s, or in no orbital, as between the atoms. Most metals' empty p shells aren't projected on, so their neighbours' counts and shares take in part of that weight.", "These states are calculated without spin–orbit coupling, which would split In 5p and W 5d.", "The remaining notes are on the crystal's structure and ground state.", "In our tests on oxides, the gap in r²SCAN with a U missed measured ones by 0.5 eV on average, and was about as often too wide as too narrow.", "r²SCAN+U can choose the wrong magnetic order, or give one to a crystal that really has none."], "caution": "The crystal's structure or ground state is in some doubt; see the notes after the results.", "structure": {"cell": {"a": 4.771, "c": 9.17}, "sites": [["Mn", "2a", 0, 0, 0], ["In", "2a", 0, 0, 0.3316], ["W", "2a", 0, 0, 0.6652], ["O", "4c", 0.1807, 0.1807, 0.8342], ["O", "4c", 0.1936, 0.1936, 0.5222], ["O", "4c", 0.209, 0.209, 0.1587]], "relaxed_in": "r²SCAN+U (U = 1.7 eV on Mn and 3 eV on W)", "starting_structure": "a calculated one from the Alexandria database"}, "values": {"filled_shells": {"Mn 3d": {"electrons_per_atom": 4.9, "centre_eV": -3.97, "lower_mark_eV": -6.2, "upper_mark_eV": -1.1}, "In 5s": {"electrons_per_atom": 0.5, "centre_eV": -6.47, "lower_mark_eV": -7.7, "upper_mark_eV": -3.5}, "In 5p": {"electrons_per_atom": 0.6, "centre_eV": -4.93, "lower_mark_eV": -6.8, "upper_mark_eV": -2.6}, "W 5d": {"electrons_per_atom": 2.9, "centre_eV": -5.46, "lower_mark_eV": -7.1, "upper_mark_eV": -3.2}, "O 2p": {"electrons_per_atom": 4.9, "centre_eV": -3.73, "lower_mark_eV": -6.4, "upper_mark_eV": -1.6}}, "shares_within_0.3_eV_of_the_valence_band_top_percent": {"O 2p": 46, "Mn 3d": 43, "W 5d": 4, "the rest": 6}, "shares_within_0.3_eV_of_the_conduction_band_bottom_percent": {"Mn 3d": 49, "O 2p": 38, "W 5d": 6, "In 5s": 1, "the rest": 6}, "shares_of_the_highest_filled_state_percent": {"O 2p": 52, "Mn 3d": 41, "W 5d": 3, "the rest": 5}, "shares_of_the_lowest_empty_state_percent": {"Mn 3d": 50, "O 2p": 34, "W 5d": 7, "In 5s": 2, "the rest": 7}, "other_spins_edge_below_the_valence_band_top_eV": 1.01, "other_spins_edge_above_the_conduction_band_bottom_eV": 0.85, "top_and_bottom_have_opposite_spins": false}, "ground_state": {"method": "r²SCAN+U", "program": "our DFT code", "energy_above_hull_meV_per_atom": 59, "magnetic_order": "ferromagnetic"}, "notes_on_the_results": {"notes": ["The remaining notes are on the crystal's structure and ground state.", "The electrons with a U may settle in several states, and this is the lowest that a search found in this cell."]}, "run_times": {"this_property": ["Our DFT code, r²SCAN+U single point with density of states (18 atoms, 144 k-points, 864-point k-mesh for the density of states, spin-polarised): 72 s on 16 vCPUs (AMD EPYC)."]}}